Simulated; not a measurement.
{"formula": "K5CuO2S", "space_group": "P4/mmm", "property": "relaxed structure and formation energy", "method": {"name": "r²SCAN+rVV10", "program": "dft"}, "notes": ["A learned potential took the relaxation's first steps, and DFT finished it. No distortion of lower symmetry was looked for, except any that an order of spins or orbitals brings, so the crystal may be unstable against one.", "The hull is built from a list of measured and predicted phases of these elements, in the same method. Most of those were relaxed by a learned potential and then loosely by DFT, which in a few left the potential's cell as it was.", "In our tests the cohesive energies of 22 transition metals missed by 0.4 eV per atom on average, and a compound carries its elements' errors in proportion.", "A label such as K1 counts that element's sites, in the structure's order.", "The formation energy is relative to bcc K, fcc Cu, O₂ molecules and orthorhombic S₈.", "Our list of phases has no other structure of this formula, so none was compared.", "r²SCAN binds monovalent Cu in oxides too weakly against divalent Cu and the metal, by about 0.1 eV for each Cu atom in our test against measurement. So it makes Cu₂O unstable against CuO and Cu, though the real one is stable.", "r²SCAN+rVV10 puts Cu's and Ag's filled d levels too high, so such a compound's gap is typically 0.6 to 1.1 eV too narrow, and can close."], "structure": {"cell": {"a": 5.177, "c": 8.696}, "sites": [["K", "1a", 0, 0, 0], ["K", "4i", 0, 0.5, 0.2497], ["Cu", "1b", 0, 0, 0.5], ["O", "2g", 0, 0, 0.2954], ["S", "1c", 0.5, 0.5, 0]], "relaxed_in": "r²SCAN+rVV10", "before_relaxation": {"source": "a calculated one, made by putting other elements into a structure from the Materials Project or the Crystallography Open Database and relaxing it with the learned potential PET-OMat", "space_group": "P4/mmm", "cell": {"a": 5.293, "c": 8.821}, "sites": [["K", "1a", 0, 0, 0], ["K", "4i", 0, 0.5, 0.2512], ["Cu", "1b", 0, 0, 0.5], ["O", "2g", 0, 0, 0.2951], ["S", "1c", 0.5, 0.5, 0]]}}, "values": {"formation_energy_eV_per_atom": -1.233, "energy_above_hull_meV_per_atom": 4, "cohesive_energy_eV_per_atom": 3.18, "band_gap_eV": 1.47, "gap_is_direct": false, "least_direct_gap_eV": 1.54, "density_g_per_cm3": 2.3, "volume_Å3_per_atom": 25.89, "magnetic_order": "none", "dimensions_of_bonding": 3, "is_polar": false, "nearest_neighbours_Å": {"Cu–O": 1.78, "K–O": 2.57, "K–S": 3.38}, "neighbours": {"K1": "2 O at 2.57 Å (180° apart), 8 K at 3.38 Å and 4 S at 3.66 Å [KO₂S₄ octahedron, uneven bonds]", "K2": "2 O at 2.62 Å (163° apart), 2 K at 3.38 Å, 2 S at 3.38 Å and 2 Cu at 3.38 Å", "Cu": "2 O at 1.78 Å (180° apart)", "O": "1 Cu at 1.78 Å and 5 K (1 at 2.57 and 4 at 2.62 Å) [OCuK₅ octahedron, angles 81 to 99°]", "S": "12 K (8 at 3.38 and 4 at 3.66 Å) [SK₁₂ cuboctahedron]"}, "lowest_mixture_of_other_formulas": [{"formula": "K3CuO2", "space_group": "P4_12_12", "share_of_atoms": 0.667, "formation_energy_eV_per_atom": -1.22, "structure_is_from": "the Materials Project"}, {"formula": "K2S", "space_group": "Fm-3m", "share_of_atoms": 0.333, "formation_energy_eV_per_atom": -1.27, "structure_is_from": "the Materials Project"}], "energy_above_that_mixture_meV_per_atom": 4}, "notes_on_the_results": {"notes": ["The relaxed crystal is itself among the listed phases, one from Alexandria.", "No moments survive from a start with parallel spins.", "The band gap is indirect, from Z to X. The least direct gap lies at X."], "on_the_method": {"known_error": "On compounds with a large volume per atom in our tests, it missed measured formation enthalpies by 0.06 eV per atom and volumes by 1.7% on average. Its competing phases and elements may have used any of our builds. Put on one zero, their energies agreed within 0.13 meV per atom in nine of ten, but about one magnetic run in fifty ended in another state."}}, "run_times": {"relaxation_and_ground_state": ["r²SCAN+rVV10 single point, 2 runs (9 atoms): 7 s (150 k-points) and 10 s (36 k-points, spin-polarised) on 4 vCPUs (AMD EPYC).", "r²SCAN+rVV10 relaxation (9 atoms, 36 k-points, 5 steps): 10 s on 4 vCPUs (AMD EPYC).", "r²SCAN+rVV10 single point with band energies, 2 runs (9 atoms, 75 k-points): 8 s (bands at 16 k-points) and 11 s (bands at 46 k-points) on 4 vCPUs (AMD EPYC).", "Together these used 3.1 vCPU-minutes."]}}